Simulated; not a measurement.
{"formula": "Cs2HfF6", "space_group": "P-3m1", "property": "point defect", "of": {"defect": "F vacancy"}, "method": {"name": "r²SCAN supercell at one k-point, searched from several starting structures in PBEsol, corrected for its size, and set against HSE06's band edges", "program": "VASP 6.6.1, with our DFT code for the band edges and the permittivity, and pydefect 0.10.1 for the correction", "known_error": "Seven anion vacancies' levels were 0.6 eV from measured ones on average; formation energies were 0.5 eV off for Schottky and Frenkel pairs, nearly all in halides, and a like calculation of neutral oxygen vacancies was 0.8 eV off."}, "notes": ["Charges from +1 to −1 were calculated, in a supercell of 54 atoms whose images lie 10.0 Å apart. There, at one mean-value k-point, away from Γ, VASP relaxed five defect structures with PBEsol, and then, with r²SCAN, the best at each charge that the defect held. A relaxation stops, often at its first step in the second functional, once it is predicted to gain under 4 meV more in the first or 8 meV in the second, and that gain is counted. One that runs out of steps may have up to 50 meV left. The size correction (after Kumagai and Oba) uses a static permittivity of 7.2 to 7.5 by axis.", "The remaining notes are on the crystal's structure and ground state.", "The gap of a halide in r²SCAN is typically 25 to 35% too narrow, by our tests."], "caution": "Some of these results are doubtful; see the notes after them.", "structure": {"cell": {"a": 6.382, "c": 4.982}, "sites": [["Cs", "2d", "1/3", "2/3", 0.3033], ["Hf", "1a", 0, 0, 0], ["F", "6i", 0.1514, 0.8486, 0.7778]], "relaxed_in": "r²SCAN", "starting_structure": "a measured one from the Crystallography Open Database"}, "values": {"host_band_gap_eV": 9.58, "stable_charges": [1, 0, -1], "transition_levels": [{"charges": "+1/0", "above_valence_band_eV": 7.21, "below_conduction_band_eV": 2.36}, {"charges": "0/-1", "above_valence_band_eV": 8.85, "below_conduction_band_eV": 0.72}], "formation_energy_with_fermi_level_at_valence_band_top_eV": {"+1": -5.89, "0": 1.32, "-1": 10.17}, "formation_energy_with_fermi_level_in_mid_gap_eV": -1.11, "growth_for_these_energies": {"favours_the_defect": "most", "chemical_potentials_from_elements_at_0_K_eV": {"F": -5.51}, "in_equilibrium_with": ["elemental Hf", "solid CsF from the Materials Project"]}, "opposite_growth": {"chemical_potentials_from_elements_at_0_K_eV": {"F": -1.09}, "in_equilibrium_with": ["F₂ gas at 1000 K and 1 bar"], "adds_to_formation_energy_eV": 4.42}, "unpaired_electrons": {"+1": 0, "0": 1, "-1": 0}, "capture_of_a_carrier": {"charge_before": 0, "captures": "hole", "zero_phonon_line_eV": 7.21, "relaxation_energy_eV": 1.49, "mean_phonon_energy_meV": 37, "huang_rhys_factor": 40.4, "classical_barrier_to_nonradiative_capture_eV": 5.51, "emission_peak_if_radiative_eV": 5.73, "emission_width_at_300_K_eV": 0.7}}, "ground_state": {"method": "r²SCAN", "program": "our DFT code", "energy_above_hull_meV_per_atom": 0, "magnetic_order": "none"}, "notes_on_the_results": {"notes": ["Aligned by the mean electrostatic potential, HSE06's valence-band top lies 1.04 eV below r²SCAN's, and its conduction-band bottom 0.27 eV above r²SCAN's, whose gap is 8.27 eV with the supercell's settings. These values leave out spin–orbit coupling, which narrows the ground state's gap by 0.06 eV. Unless it is said below, a deep level stays put while those edges move, so its depth changes by that edge's shift.", "At a charge of +1, its nearest Hf (at first 2.01 Å away) moves about 0.25 Å outwards. At a charge of 0, with one unpaired electron and 77% of the atoms' spin on one Hf, its nearest Hf (at first 2.01 Å away) moves about 0.05 Å outwards. At a charge of −1, its nearest Hf (at first 2.01 Å away) moves about 0.1 Å inwards.", "At a charge of 0 the defect can capture a hole from the valence-band top, which frees 7.21 eV. The atoms then move, by 5.4 amu^½ Å in mass-weighted distance, and give 1.49 eV to phonons, so the emission peaks at 5.73 eV. Of that relaxation, 0.56 eV is the correction for the cell's size, mostly for the ions' polarisation beyond it. The motion and its forces are only those within the cell. By the forces that set off that motion, the phonons' mean energy is 37 meV, and so the Huang–Rhys factor is 40. That makes the band 0.55 eV wide at half its height in the cold, and 0.70 eV at 300 K. The two states' parabolas cross 5.5 eV up, which is the classical barrier to capture without light. Any error in HSE06's gap passes into these energies. Stiff modes rule the phonons' mean energy, so the Huang–Rhys factor is a lower bound. The hole is taken from its band's edge, though by this method it first traps itself in this crystal, by 1.89 eV, which would lower the zero-phonon line by as much. In our tests in GaN, this method's emission peaks were 0.15 to 0.9 eV too low.", "F₂ is taken as no richer than at 1000 K and 1 bar, and all else is at 0 K. With the Fermi level less than 5.89 eV above the valence-band top its energy is below zero, so it would form until it had pushed the Fermi level back.", "By this method, the last electron at a charge of −1 is bound hardly more deeply, if at all, than one that traps itself in the perfect crystal, which gains 1.31 eV with its self-interaction avoided. So it may belong or pass to the host, and that charge may not be stable. HSE06 often makes so wide a gap too narrow, by a few tenths of an eV or, in the widest, by over 2 eV, so levels may lie further from one edge or both than is given, and one just inside the true gap may be missed. The edges' error also passes into the formation energies of charged states, and of those with a shallow or localised carrier.", "The remaining notes are on the crystal's structure and ground state.", "Learned potentials relaxed some other structures of this formula and put them higher, and DFT didn't calculate them, so one may still be lower."]}, "run_times": {"this_property": ["Our DFT code, r²SCAN single point (9 atoms, 60 k-points): 3 s on 4 vCPUs (Intel Xeon Platinum 8488C).", "Our DFT code, HSE06 single point with band energies (9 atoms, 36 k-points, bands at 2 k-points): 36 s on 16 vCPUs (Intel Xeon).", "Our DFT code, r²SCAN single point with band energies (9 atoms, 150 k-points, bands at 4 k-points): 8 s on 4 vCPUs (Intel Xeon 6975P-C).", "Our DFT code, r²SCAN DFPT Γ-point phonons, permittivity and Born charges with their ground state (9 atoms, 60 k-points, further k-points of its own for the field's response): 32 s on 4 vCPUs (AMD EPYC).", "pydefect, finite-size charge corrections, 6 runs: 1 to 3 s each on 4 vCPUs (AMD EPYC), summing to 15 s.", "Its runs, timed or not, include those on the perfect crystal, and any on an element, but not those behind its hull of competing phases."]}}